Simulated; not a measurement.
{"formula": "BaLaRh2Sb2", "space_group": "P-3m1", "property": "plasma frequency and Fermi velocity", "method": {"name": "r²SCAN+rVV10", "program": "The DFT code and BoltzTraP2 26.3.1", "known_error": "In our tests on 28 metals, its plasma frequencies missed the measured ones by 13% in the median and were mostly too high, most of all in the magnets Fe and FeSn, at 1.7 and 2.6 times the measured."}, "notes": ["BoltzTraP2 interpolated the bands from 1286 irreducible k-points. The sums over the Fermi surface are at 300 K, without spin–orbit coupling. The plasma frequency is Drude's, unscreened. All electrons are taken to have one mean free path λ, which isn't calculated. Correlations that make electrons heavier are left out.", "These are the figures of the magnetic order that is given, and can change much with that order."], "caution": "The crystal's structure or ground state is in some doubt; see the notes after the results.", "structure": {"cell": {"a": 4.492, "c": 9.211}, "sites": [["Ba", "1a", 0, 0, 0], ["La", "1b", 0, 0, 0.5], ["Rh", "2d", "1/3", "2/3", 0.2804], ["Sb", "2d", "1/3", "2/3", 0.7365]], "relaxed_in": "r²SCAN+rVV10", "starting_structure": "a calculated one from the Alexandria database"}, "values": {"plasma_frequency_eV": 3.58, "rms_fermi_velocity_1e5_m_per_s": 4.26, "resistivity_times_mean_free_path_1e-16_ohm_m2": 19.6, "lowest_plasma_frequency_eV": 0.73, "highest_plasma_frequency_eV": 4.35, "resistivity_times_mean_free_path_along_best_axis_1e-16_ohm_m2": 13.5, "resistivity_times_mean_free_path_along_worst_axis_1e-16_ohm_m2": 243}, "ground_state": {"method": "r²SCAN+rVV10", "program": "dft", "energy_above_hull_meV_per_atom": 95, "magnetic_order": "antiferromagnetic"}, "notes_on_the_results": {"notes": ["The plasma frequency is 4.35 eV in the ab plane and 0.73 along c, with a root mean square of 3.58. On their own k-mesh, these sums have 0.72 states per eV and atom at the Fermi level.", "The resistivity times λ is 13.5 × 10⁻¹⁶ Ω m² in the ab plane and 243 along c, with a harmonic mean of 19.6.", "The remaining notes are on the crystal's structure and ground state.", "DFT often gives a metal weak moments that the real one lacks, so this one's may not be real."]}, "run_times": {"this_property": ["r²SCAN+rVV10 single point with band energies, 9 runs (12 atoms, 288 k-points, spin-polarised): from 20 s (bands at 38 k-points) to 93 s (bands at 320 k-points) on 16 vCPUs (AMD EPYC), summing to 8.8 min.", "BoltzTraP2, band interpolation and Boltzmann transport, 4 runs (12 atoms, 18 bands): from 8 s (100 irreducible k-points) to 22 s (1,286 irreducible k-points) on 4 vCPUs (AMD EPYC), summing to 50 s.", "Together these used 2.4 vCPU-hours."]}}